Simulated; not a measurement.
{"formula": "CaSb2H2F14", "space_group": "P2_1/c", "property": "relaxed structure and formation energy", "method": {"name": "r²SCAN", "program": "dft", "known_error": "On oxides and halides in our tests, it missed measured formation enthalpies by 0.07 eV per atom and volumes by 1% on average. Its competing phases and elements may have used any of our builds. Put on one zero, their energies agreed within 0.13 meV per atom in nine of ten, but about one magnetic run in fifty ended in another state."}, "notes": ["The values with spin–orbit coupling rest on a further run, with no atom moved. All the others leave it out.", "The hull is built from a list of measured and predicted phases of these elements, in the same method. Most of those were relaxed by a learned potential and then loosely by DFT, which in a few left the potential's cell as it was.", "A label such as Sb1 counts that element's sites, in the structure's order.", "The formation energy is relative to fcc Ca, rhombohedral Sb, H₂ molecules and F₂ molecules.", "Our list of phases has no other structure of this formula, so none was compared.", "The gap of a halide in r²SCAN is typically 25 to 35% too narrow, by our tests."], "structure": {"cell": {"a": 9.206, "b": 10.904, "c": 12.252, "beta": 119.14}, "sites": [["Ca", "4e", 0.1127, 0.2492, 0.2903], ["Sb", "2a", 0, 0, 0], ["Sb", "2c", 0, 0, 0.5], ["Sb", "4e", 0.406, 0.7167, 0.4113], ["H", "4e", 0.3263, -0.0032, 0.3648], ["H", "4e", 0.4058, 0.245, 0.734], ["F", "4e", 0.0028, 0.1411, 0.0941], ["F", "4e", 0.0147, 0.0907, 0.6393], ["F", "4e", 0.0457, 0.145, 0.4337], ["F", "4e", 0.0474, 0.0983, 0.8921], ["F", "4e", 0.1776, 0.7491, 0.2947], ["F", "4e", 0.227, 0.521, 0.6065], ["F", "4e", 0.2264, 0.5336, 0.0891], ["F", "4e", 0.2487, 0.0638, 0.3386], ["F", "4e", 0.3055, 0.2111, 0.7271], ["F", "4e", 0.3602, 0.201, 0.9782], ["F", "4e", 0.3585, 0.5496, 0.4005], ["F", "4e", 0.3686, 0.7405, 0.5459], ["F", "4e", 0.4437, 0.6101, 0.9078], ["F", "4e", 0.4515, 0.7008, 0.2766]], "relaxed_in": "r²SCAN", "before_relaxation": {"source": "a measured one from the Crystallography Open Database", "space_group": "P2_1/c", "cell": {"a": 9.352, "b": 10.887, "c": 12.253, "beta": 120.28}, "sites": [["Ca", "4e", 0.1114, 0.25, 0.2921], ["Sb", "2a", 0, 0, 0], ["Sb", "2c", 0, 0, 0.5], ["Sb", "4e", 0.4065, 0.716, 0.4096], ["H", "4e", 0.317, 0.012, 0.376], ["H", "4e", 0.39, 0.244, 0.74], ["F", "4e", 0.0023, 0.1396, 0.0935], ["F", "4e", 0.0245, 0.0895, 0.6417], ["F", "4e", 0.0424, 0.1436, 0.4336], ["F", "4e", 0.0474, 0.0987, 0.8949], ["F", "4e", 0.177, 0.7447, 0.3003], ["F", "4e", 0.2232, 0.521, 0.6106], ["F", "4e", 0.2231, 0.5353, 0.085], ["F", "4e", 0.2418, 0.062, 0.3424], ["F", "4e", 0.3048, 0.2219, 0.7296], ["F", "4e", 0.3613, 0.2026, 0.9829], ["F", "4e", 0.3685, 0.5501, 0.3863], ["F", "4e", 0.379, 0.7172, 0.5478], ["F", "4e", 0.4342, 0.6133, 0.9224], ["F", "4e", 0.4384, 0.7229, 0.2721]]}}, "values": {"formation_energy_eV_per_atom": -2.617, "energy_above_hull_meV_per_atom": 0, "cohesive_energy_eV_per_atom": 3.89, "band_gap_eV": 6.03, "gap_is_direct": false, "least_direct_gap_eV": 6.05, "density_g_per_cm3": 3.41, "volume_Å3_per_atom": 14.13, "magnetic_order": "none", "formation_energy_with_spin_orbit_eV_per_atom": -2.613, "band_gap_with_spin_orbit_eV": 6.04, "least_direct_gap_with_spin_orbit_eV": 6.05, "dimensions_of_bonding": 3, "is_polar": false, "nearest_neighbours_Å": {"H–F": 0.96, "Sb–F": 1.86, "Ca–F": 2.3}, "neighbours": {"Ca": "8 F at 2.30 to 2.41 Å [CaF₈ square antiprism]", "Sb1, Sb2 and Sb3": "6 F at 1.86 to 1.92 Å [SbF₆ octahedron, angles 87 to 96°]", "H1 and H2": "1 F at 0.96 Å, facing 1 F at 1.50 Å (F–H···F 171 to 178°)", "F1, F2, F3, F4, F5 and F10": "1 Sb at 1.91 to 1.92 Å and 1 Ca at 2.33 to 2.41 Å", "F6, F7, F11 and F12": "1 Sb at 1.86 Å", "F8 and F9": "1 H at 0.96 Å and 1 Ca at 2.30 Å", "F13 and F14": "1 H at 1.50 Å (bonded to another atom) and 1 Sb at 1.90 to 1.92 Å"}, "lowest_mixture_of_other_formulas": [{"formula": "CaSb2HF13", "space_group": "P2_1", "share_of_atoms": 0.895, "formation_energy_eV_per_atom": -2.722, "structure_is_by_analogy": true}, {"formula": "HF", "space_group": "Cmc2_1", "share_of_atoms": 0.105, "formation_energy_eV_per_atom": -1.647, "structure_is_from": "our own calculations"}], "energy_above_that_mixture_meV_per_atom": -9}, "measured": ["Measured at an unlisted temperature: a = 9.352 Å, b = 10.887 Å, c = 12.253 Å and β = 120.28° (Turičnik et al., Journal of Fluorine Chemistry 121, 245, 2003; COD 1535779). The relaxed volume is 0.3% smaller. In the measured cell, the relaxed fractional coordinates put every atom within 0.27 Å of its measured place.", "Measured: volume 14.18 Å³/atom (diffraction)."], "notes_on_the_results": {"notes": ["DFT reaches this structure both by itself and after a learned potential has taken the relaxation's first steps. No distortion of lower symmetry was looked for, except any that an order of spins or orbitals brings, so the crystal may be unstable against one.", "Through its 8 F, Ca shares corners with 6 Sb. Through their 6 F, Sb1 and Sb2 each share corners with 4 Ca. Through its 6 F, Sb3 shares corners with 2 Ca.", "The relaxed crystal is itself among the listed phases, one from the Materials Project, and the Materials Project or the COD lists a sample in its space group.", "No moments survive from a start with parallel spins.", "The band gap is indirect, from the zone-boundary point k = (0.5, 0, 0) to Γ. The least direct gap lies at Γ. Here k is in the reciprocal axes of the conventional cell."]}, "run_times": {"relaxation_and_ground_state": ["The learned potential PET-MAD, first guess at the structure, which DFT may not use (76 atoms): 27 s on 4 vCPUs (AMD EPYC).", "r²SCAN single point, 4 runs (76 atoms): from 33 s (6 k-points) to 99 s (12 k-points, spin-polarised) on 4 vCPUs, summing to 4.5 min.", "r²SCAN relaxation, 3 runs (76 atoms): from 34 s (6 k-points, 7 steps) to 88 s (12 k-points, 8 steps) on 4 vCPUs, summing to 3.4 min.", "r²SCAN single point with band energies (76 atoms, 12 k-points, bands at 38 k-points): 52 s on 16 vCPUs (Intel Xeon).", "r²SCAN single point with band energies (76 atoms, 12 k-points, bands at 21 k-points): 70 s on 4 vCPUs (Intel Xeon 6975P-C).", "r²SCAN+SOC single point with band energies (76 atoms, 6 k-points, bands at 11 k-points): 5 s on one H100 GPU.", "Together these used 52 vCPU-minutes and 5 s of an H100."]}}